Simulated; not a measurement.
{"formula": "Ti5MoZn2", "space_group": "I4/mmm", "property": "optical response and colour of a metal", "method": {"name": "r²SCAN", "program": "dft", "known_error": "In our tests on 21 metals, its reflectance near 633 nm missed the measured one by 4 percentage points in the median, but by 19 to 28 in copper, TiN and AuAl₂, and in an earlier test by 38 in VN."}, "notes": ["The spectrum is that of independent particles, without local fields or spin–orbit coupling. The free electrons' damping isn't calculated, but taken as 0.1 eV. The transitions between bands are smeared by 0.1 eV, and their lifetimes, which would smooth peaks and dips, are left out.", "A reflectance is a flat surface's at normal incidence, and the colour is that of its mirror reflection in daylight. They and ε are means over polarisations. The film is free-standing and has that mean ε, and the sunlight is AM1.5G. The sphere is far smaller than the wavelength, and a value for a range is a mean over photon energy. The dip is the lowest clear local minimum from 390 to 750 nm, and its place is only rough.", "These are the figures of the magnetic order that is given, and can change much with that order. The plasma energy and colour can be far off if the moments are false.", "The lowest plasmon is taken as the first energy at which ε₁ rises through zero with an ε₂ under 2, or under 5 if that zero is sharp. The strongest peak of energy loss can lie far higher. Over 8 eV ε₁ often grazes zero, so the plasmon can be many eV wide, and another zero could have counted. Its energy hasn't been tested against measurement.", "The remaining notes are on the crystal's structure and ground state.", "r²SCAN can give a metal moments that are too large, or that the real one lacks, and can choose the wrong order."], "values": {"unscreened_plasma_energy_of_free_electrons_eV": 3.37, "least_unscreened_plasma_energy_over_polarisations_eV": 2.42, "polarisation_of_plasmon_and_onset": "across c", "lowest_plasmon_eV": 17.04, "interband_onset_eV": null, "reflectance_percent": {"450 nm": 53, "550 nm": 52, "633 nm": 52, "650 nm": 52}, "permittivity_at_633_nm": {"ε1": 3.7, "ε2": 21}, "dip_in_reflectance": {"wavelength_nm": 600, "reflectance_percent": 51}, "interband_ε2": {"0.5 eV": 73, "0.75 eV": 49, "1 eV": 27, "1.25 eV": 25, "1.5 eV": 24, "2 eV": 20, "3 eV": 16, "5 eV": 7.9}, "colour_CIELAB": {"L*": 77, "a*": -2, "b*": -1, "C*": 2}, "sunlight_absorbed_by_an_opaque_piece_percent": 43, "daylight_through_a_10_nm_film_percent": 20, "width_of_hyperbolic_range_eV": 0.0, "absorption_of_a_small_sphere_in_water_um2_per_um3": {"400 to 700 nm": 13, "700 to 1350 nm": 5.4}, "mean_interband_ε2_from_800_to_2500_nm": 36}, "structure": {"cell": {"a": 4.58, "c": 12.224}, "sites": [["Ti", "2a", 0, 0, 0], ["Ti", "8g", 0, 0.5, 0.1238], ["Mo", "2b", 0, 0, 0.5], ["Zn", "4e", 0, 0, 0.2494]], "relaxed_in": "r²SCAN", "starting_structure": "a calculated one from the Alexandria database"}, "ground_state": {"method": "r²SCAN", "program": "dft", "energy_above_hull_meV_per_atom": 35, "magnetic_order": "ferromagnetic"}, "notes_on_the_results": {"notes": ["The free electrons' plasma energy is 3.37 eV (3.8 across c and 2.4 along c). The plasmon is given for light polarised across c, where the crystal conducts best. That polarisation's ε₁ first rises through zero at 1.39 eV, but with an ε₂ of 24 that is too damped to count as a plasmon. The lowest zero that is sharp, or has little loss, is the plasmon at 17.04 eV.", "Up to 8 eV, the mean ε₂ of the transitions between bands has a local peak of 7.3 at 6.4 eV. For light polarised across c, the ε₂ of the transitions between bands is already over 1 at 0.3 eV, the lowest energy that is looked at, so no onset is given. A clear window, in which it stays under 1 just above the plasmon, is looked for only where the plasmon lies under 5 eV.", "The absorption of a small sphere of it in water has no strong, clear peak between 0.5 and 5 eV, but rises to 67 μm² per μm³ by 5 eV. The sphere's plasmon needs ε₁ near −3.5 and a small ε₂.", "From 2.70 eV to 3.10 eV, ε₁ is negative for one polarisation and positive for another, and that is the widest of several such stretches. But to count as hyperbolic it has to be larger in size than ε₂ in both, and no such range is 0.05 eV wide. Within that stretch it comes nearest at 2.80 eV, where ε is −1.2 + 16i across c and 0.61 + 19i along c."]}, "run_times": {"this_property": ["r²SCAN single point with independent-particle optics (8 atoms, 1,024 k-points, 121 bands, k·p interpolation between the k-points, spin-polarised): 82 s on 16 vCPUs (AMD EPYC)."]}}